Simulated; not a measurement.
{"formula": "K3Yb(PO4)2", "space_group": "C2/m", "property": "electric field gradients and quadrupole couplings", "method": {"name": "r²SCAN", "program": "dft", "known_error": "In our tests on 74 crystals, none a known magnet or with a U, 83 quadrupole couplings lay typically 10% from the measured ones, but small ones can be far off, and in four salts with nearly degenerate d orbitals Fe's Mössbauer splittings were mostly 1.6 to 3 times too large."}, "notes": ["The gradients are for atoms at rest. Vzz is the tensor's principal value of largest size. A coupling is the size of eQVzz/h, for the isotope's tabulated quadrupole moment Q (Stone, IAEA, INDC(NDS)-0833, 2021). A site's number counts its element's sites in the structure's order.", "Spin–orbit coupling is left out, which can move the gradients at and beside Yb. In our tests it moved some heavy elements' by next to nothing, and Bi's in Bi₂Se₃ by over half.", "The gradients are those of the magnetic state, whose order, uneven filling of the orbitals or slight distortion can give a site a gradient or an asymmetry that the structure's symmetry forbids. Where it makes a site's atoms differ, the largest is given. An NQR line leaves out the hyperfine field of that order, which would split it.", "The remaining notes are on the crystal's structure and ground state.", "r²SCAN binds trivalent Yb too weakly, by about 0.6 eV for each Yb atom beyond its usual error, and divalent YbCl₂ by 0.4, in our tests against measurement. It also puts Yb's filled 4f levels too high, which narrows the gap of a compound of divalent Yb or closes it.", "Beside the open 4f shell of trivalent Ce, Eu or Yb, the gap in r²SCAN usually opens at the 4f levels, and was 4 to 8 times too narrow in our tests on five oxides.", "With spin–orbit coupling a gap in r²SCAN is usually too narrow, so it needn't be nearer the real one than the gap without.", "r²SCAN can choose the wrong magnetic order, or give one to a crystal that really has none."], "caution": "The crystal's structure or ground state is in some doubt; see the notes after the results.", "structure": {"cell": {"a": 9.506, "b": 5.577, "c": 7.804, "beta": 91.08}, "sites": [["K", "2a", 0, 0, 0], ["K", "4i", 0.3114, 0, 0.2433], ["Yb", "2c", 0, 0, 0.5], ["P", "4i", 0.3461, 0, 0.7253], ["O", "4i", 0.2178, 0, 0.6009], ["O", "4i", 0.2977, 0, 0.9089], ["O", "8j", 0.0623, 0.2742, 0.3096]], "relaxed_in": "r²SCAN", "starting_structure": "a guess, made by putting other elements into another crystal's structure, and relaxing or resizing it with learned potentials"}, "values": {"sites": {"K1": {"Vzz_1e21_V_per_m2": 0.9, "asymmetry": 0.79, "Vzz_axis": "along b", "isotope": "39K", "quadrupole_coupling_size_MHz": 1.31, "highest_NQR_line_MHz": 0.722}, "K2": {"Vzz_1e21_V_per_m2": 1.23, "asymmetry": 0.55, "Vzz_axis": "along b", "isotope": "39K", "quadrupole_coupling_size_MHz": 1.79, "highest_NQR_line_MHz": 0.939}, "Yb": {"Vzz_1e21_V_per_m2": null}, "P": {"Vzz_1e21_V_per_m2": -2.37, "asymmetry": 0.14}, "O1": {"Vzz_1e21_V_per_m2": 8.65, "asymmetry": 0.03, "isotope": "17O", "quadrupole_coupling_size_MHz": 5.35, "highest_NQR_line_MHz": 1.61}, "O2": {"Vzz_1e21_V_per_m2": 7.41, "asymmetry": 0.01, "isotope": "17O", "quadrupole_coupling_size_MHz": 4.59, "highest_NQR_line_MHz": 1.38}, "O3": {"Vzz_1e21_V_per_m2": 8.67, "asymmetry": 0.06, "isotope": "17O", "quadrupole_coupling_size_MHz": 5.37, "highest_NQR_line_MHz": 1.61}}}, "ground_state": {"method": "r²SCAN", "program": "dft", "energy_above_hull_meV_per_atom": 6, "magnetic_order": "ferromagnetic", "kind_of_order_is_decided_in_this_method": false}, "notes_on_the_results": {"notes": ["In 10²¹ V/m², Vzz comes out as −6.46 (asymmetry 0.44) at Yb. That isn't given as a value, since the f shell may be partly filled, and this calculation can't be relied on for which of its orbitals are filled.", "The remaining notes are on the crystal's structure and ground state.", "The crystal lies 6 meV per atom above another structure of this formula, one built by analogy with a form of K₃TmP₂O₈, in space group P2_1/m.", "The magnetic order is undecided, since the lowest states are too close to rank with confidence.", "The gap depends on the order: in r²SCAN and on the same k-points, another state, with opposed spins and no net moment, has a gap that is 0.09 eV wider."]}, "run_times": {"this_property": ["r²SCAN single point with electric field gradients (14 atoms, 180 k-points, spin-polarised): 2.3 min on 16 vCPUs (Intel Xeon)."]}}